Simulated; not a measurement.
{"fragment": "OH", "formula": "HO", "covered_by": "O*, 16 in the cell, or 11.8 a nm²", "face": "Mo₃Si(110)", "about": "Part of a network of reactions for the thermal atomic layer deposition of Mo3Si on itself. The slab was cut from the crystal at rev-vdW-DF2's lattice (a = 4.891 Å), and is 6.7 Å thick, with its lowest 44% of atoms held and Si outermost. In rev-vdW-DF2 it had the lowest surface energy of 15 endings of 5 low-index faces that aren't polar, each in its smallest cell, at chemical potentials midway between those of the film's equilibria with its two neighbouring solids. In rev-vdW-DF2's tests of this slab with Cl, CO and an adatom, a finer k-mesh than the energies' moved an energy of adsorption by up to 0.008 eV (0.5%), a wider cell (where the site was the same) by 0.005 eV (0.3%), and more held layers by 0.05 eV (3.1%), where the percentages are of those energies' mean size.", "method": "Plane-wave PAW DFT in our DFT code. rev-vdW-DF2 made the structures and vibrations, from starts that learned potentials proposed, and r²SCAN+rVV10, optB88-vdW and RPBE are single points on those structures. optB88-vdW is close kin to rev-vdW-DF2, so their agreement shows little. RPBE has no dispersion, so it binds large fragments too weakly, to the slab and to each other. A star marks what is adsorbed. Energies are electronic, with no zero-point energy unless they say so. PET-MAD ran with D3 dispersion. The slab is Mo48Si24, with its lowest 32 atoms held, in a cell of 1.35 nm² by 22.5 Å, with a dipole correction. Its k-mesh is 2×2 shifted for structures and 3×3 shifted for energies, which are extrapolated from a Gaussian smearing of 0.2 eV. Each energy had a search for lower electronic states. rev-vdW-DF2's also tested for a magnet, and the other methods have spin only where it found one. In a bond or a structure the slab's atoms are marked (s) and the layer's (l), and z is from the slab's highest atom under the layer alone. Atoms count as bonded within 1.22 times the sum of their covalent radii plus 0.1 Å, and hollows of different stacking aren't told apart. Wavenumbers are with the slab held still, so by the reduced mass the stretch of a bond to one of its atoms is too low, by up to about half where that atom is much the lighter. The layer is held still too, so the stretch of a heavy atom's bond to one of its light atoms can be several times too low. The layer's copies are spectators, and whatever the equation names is added to them. Every structure has that same count, which stay whole on the slab but are arranged anew, and its energy is taken against the layer alone, as its own search arranged it, which needn't be the lowest way. What is added can squeeze the spectators into the rest of a small cell, which can cost more than on a wide face at this coverage. Only a metal atom that is added, bare or in a complex, may bond to spectators, and not if one of its ligands is their like. Any other bond to one counts as another species, and so as another step. Whether such a layer would form, or last at a process's temperature, isn't tested here.", "the_layer_alone_in_rev-vdW-DF2": {"copies_by_their_bonds": {"O to 2 Mo and 1 Si": 14, "O to 2 Si": 2}, "it_rebuilds_the_face": "It moves atoms of the slab by up to about 1.1 Å."}, "known_errors": ["Against 9 binding energies of H, O and small molecules on Ru, Rh and Ir, derived from measurements, the mean absolute error was 0.33 eV (29% of the mean size) in rev-vdW-DF2, 0.49 (43%) in r²SCAN+rVV10, 0.33 (29%) in optB88-vdW and 0.29 (25%) in RPBE. In rev-vdW-DF2, all of them were too strong. RPBE's error is mostly that of NH₃ and two alkanes, which it binds too weakly or not at all. In rev-vdW-DF2, 7 differences between them of over 0.2 eV (0.61 on average) were 25% off, and 100% had the right sign. So rev-vdW-DF2 missed our pass mark (0.2 eV and 25%, with differences under 50% off and 85% right in sign). Trends between faces are barely tested. No measured case had a halogen, a precursor or a large ligand, or was on Mo or a compound.", "That check is of clean faces. Among spectators only two values were checked, water's binding among O on Ru and CO's barrier to burning among O on Rh (with 0.44 of a layer, against the measured 0.5), and the mean absolute error was 0.18 eV (20% of the mean size) in rev-vdW-DF2, 0.33 (37%) in r²SCAN+rVV10, 0.18 (21%) in optB88-vdW and 0.27 (30%) in RPBE. These are too few for a pass.", "A lower arrangement may exist. A fragment that is no step's reactant has seldom had such a start.", "Of 161 random states and tops on covered faces, a search twice as long from another seed found one lower by over 0.1 eV for 29 (18%), by 1.12 eV at most, and only a higher one for 25. It found one for 1 of the 2 that had none.", "In 14 random cases with no spin in the narrower cells, VASP's r²SCAN+rVV10 gave the saddles' heights over their two ends within 0.008 eV of this program's on average (1.0% of their mean size), and 0.04 eV at worst."], "search": "The learned potential PET-MAD relaxed 120 starts, and then 64 changes to the lowest. Some were set aside, as it bonded to a spectator (3 starts). Another learned potential relaxed the lowest again. DFT relaxed 5 of the proposed structures.", "reaction": "H2O(g) → OH* + 0.5 H2(g)", "its_energy_eV": {"covered": {"rev-vdW-DF2": -1.26, "r²SCAN+rVV10": -1.41, "optB88-vdW": -1.48, "RPBE": -0.93, "range": "0.55 eV, 43% of their mean size (0.22 eV without RPBE)", "signs": "agree"}, "clean": {"rev-vdW-DF2": -0.79, "r²SCAN+rVV10": -0.83, "optB88-vdW": -0.86, "RPBE": -0.53}}, "rise_from_the_clean_face_eV": {"rev-vdW-DF2": -0.47, "r²SCAN+rVV10": -0.58, "optB88-vdW": -0.62, "RPBE": -0.41, "range": "0.21 eV, 40% of their mean size (0.15 eV without RPBE)", "signs": "agree"}, "in_rev-vdW-DF2": {"bonded": "O to 1 Si", "bonded_on_the_clean_face": "O to 1 Si", "bonds_to_the_slab_Å": {"O1–Si(s)": [1.62]}, "own_bonds_Å": {"O1–H2": 0.97}, "bader_charge_e": -0.78, "bader_charges_e": {"O1": -1.37, "H2": 0.59}, "work_function_eV": {"the_layer_alone": 5.89, "with_it": 5.6}, "to_the_nearest_spectators_Å": ["O1–O(l) 2.62", "O1–O(l) 2.68", "O1–O(l) 2.70"], "structure_Å": "O1 0.00 0.00 2.36; H2 0.18 0.77 2.92; Si(s) 0.62 -0.05 0.86; O(l) 0.37 -1.58 0.30; O(l) 2.22 0.40 0.93; O(l) -0.31 0.87 -0.17"}, "notes_on_the_results": {"doubts": ["OH*, with the layer, moves an atom of the slab by about 1.53 Å, so it doesn't simply lie on the face as that was cut."]}, "run_times": ["a search for a fragment's layers with the learned potential PET-MAD (104 atoms): 3,660 s on 16 vCPUs (AMD EPYC).", "anneals by molecular dynamics, and relaxations with a learned potential, and not DFT (88 atoms): 90 s on one shared H100.", "relaxations with a learned potential, and not DFT, 2 runs (88 to 90 atoms): 1 to 2 s each on one shared H100.", "rev-vdW-DF2 relaxation of a slab in our DFT code, 10 runs (88 to 90 atoms): 62 to 267 s each on 16 vCPUs (AMD EPYC, Intel Xeon).", "rev-vdW-DF2 single point on a slab in our DFT code, with a search for lower electronic states, 4 runs (88 to 90 atoms): 33 to 630 s each on 16 vCPUs (AMD EPYC, Intel Xeon).", "a search for a fragment's poses with the learned potential PET-MAD (74 atoms): 114 s on 16 vCPUs (AMD EPYC).", "a search for a fragment's poses among spectators with the learned potential PET-MAD (90 atoms): 663 s on 16 vCPUs (AMD EPYC).", "r²SCAN+rVV10 single point on a slab in our DFT code, with a search for lower electronic states, 2 runs (88 to 90 atoms): 220 to 267 s each on 16 vCPUs (AMD EPYC, Intel Xeon).", "optB88-vdW single point on a slab in our DFT code, with a search for lower electronic states, 2 runs (88 to 90 atoms): 63 to 93 s each on 16 vCPUs (AMD EPYC, Intel Xeon).", "RPBE single point on a slab in our DFT code, with a search for lower electronic states, 2 runs (88 to 90 atoms): 64 to 166 s each on 16 vCPUs (AMD EPYC, Intel Xeon).", "rev-vdW-DF2 force constants of an adsorbate by finite differences in our DFT code (90 atoms): 242 s on 16 vCPUs (AMD EPYC)."]}